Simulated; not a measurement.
{"formula": "Fe2Ni6Ga", "space_group": "C2/m", "property": "magnetic ground state among collinear orders", "method": {"name": "r²SCAN", "program": "dft", "known_error": "On metals of V to Ni other than oxides and halides in our tests, it told rightly whether a magnet has a net moment or is an antiferromagnet in 82 of 96, made strong magnets' net moments 14% too large on average, and gave moments to 13 of 22 that have no magnetic order. Its competing phases and elements may have used any of our builds. Put on one zero, their energies agreed within 0.13 meV per atom in nine of ten, but about one magnetic run in fifty ended in another state."}, "notes": ["The moments are spins alone, and a site's is that within a sphere whose radius is about 0.4 of its atom's shortest bond.", "A label such as Ni1 counts that element's sites, in the structure's order.", "Moments that are too large can reverse the polarisation's sign, as they do in iron.", "r²SCAN puts the magnetic metals Cr, Fe and Co too low in energy beside many of their compounds, so one that has been made can seem unstable, most of all where that element is among its competing phases.", "In our tests r²SCAN made most magnetic metals' net moments too large, a few by over half. A weak moment can be several times too large, and even a large one may not be real."], "caution": "Some of these results are doubtful; see the notes after them.", "structure": {"cell": {"a": 7.771, "b": 3.593, "c": 7.463, "beta": 106.08}, "sites": [["Fe", "4i", 0.3197, 0, 0.7645], ["Ni", "4i", 0.0048, 0, 0.3344], ["Ni", "4i", 0.3359, 0, 0.447], ["Ni", "4i", 0.3387, 0, 0.1115], ["Ga", "2a", 0, 0, 0]], "relaxed_in": "r²SCAN", "starting_structure": "a calculated one from the Alexandria database"}, "values": {"magnetic_order": "ferromagnetic", "kind_of_order_is_decided_in_this_method": true, "net_moment_μB_per_formula_unit": 9.57, "magnetisation_T": 1.11, "site_moments_μB": {"Fe": 3.05, "Ni1": 0.68, "Ni2": 0.76, "Ni3": 0.59, "Ga": -0.04}, "spin_polarisation_at_fermi_level_percent": -54, "list_of_orders": [{"order": "parallel spins", "energy_meV_per_magnetic_atom": 0}, {"order": "spins opposed in none of the Fe–Fe pairs at 3.59 Å, all at 3.84 Å, none at 4.20 Å and none at 4.28 Å", "energy_meV_per_magnetic_atom": 27}, {"order": "spins opposed in none of the Fe–Fe pairs at 3.59 Å, none at 3.84 Å, all at 4.20 Å and none at 4.28 Å", "energy_meV_per_magnetic_atom": 38}, {"order": "spins opposed in half of the Fe–Fe pairs at 3.59 Å, none at 3.84 Å, 1/4 at 4.20 Å and 1/4 at 4.28 Å", "energy_meV_per_magnetic_atom": 43}, {"order": "spins opposed in all of the Fe–Fe pairs at 3.59 Å, none at 3.84 Å, half at 4.20 Å and half at 4.28 Å", "energy_meV_per_magnetic_atom": 82}]}, "ground_state": {"method": "r²SCAN", "program": "dft", "energy_above_hull_meV_per_atom": 45}, "notes_on_the_results": {"notes": ["By their coarse meshes of k-points, the list's energies can be several meV off.", "The polarisation is averaged over about 0.1 eV, and is negative since it favours the minority spin.", "This is the lowest state found from 15 collinear starts. The list's distances and energies, per Fe or Ni atom, are from rougher runs with fewer k-points, on the structure relaxed from parallel spins. With the two compared states relaxed and with the full k-points, the best other state lies 27 meV per Fe or Ni atom higher. The list leaves out further states, from +60 up."]}}